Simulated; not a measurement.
{"formula": "YBi(BO3)2", "space_group": "R-3", "property": "Bader charges", "method": {"name": "r²SCAN, with Bader's analysis of the density", "program": "our DFT code", "known_error": "In our tests on over 100 crystals, our DFT code's and VASP's mean charges of an element differed by 0.01 e in the median, and by about 0.3 e at most, in perchlorates, where our DFT code's match a calculation with all the electrons."}, "notes": ["A Bader charge is not an oxidation state: in a salt it's usually smaller, and in an alloy it also counts how the atoms share the space.", "Our own script averages the atoms' charges, and gives any maximum of the density on a bond between two like atoms of a non-metal or metalloid to those atoms.", "The values leave out spin–orbit coupling.", "The remaining notes are on the crystal's structure and ground state.", "With spin–orbit coupling a gap in r²SCAN is usually too narrow, so it needn't be nearer the real one than the gap without."], "structure": {"cell": {"a": 5.052, "c": 16.888}, "sites": [["Y", "3a", 0, 0, 0], ["Bi", "3b", 0, 0, 0.5], ["B", "6c", 0, 0, 0.2512], ["O", "18f", 0.0155, 0.2802, 0.7485]], "relaxed_in": "r²SCAN", "starting_structure": "a calculated one, made by putting other elements into a structure from the Materials Project or the Crystallography Open Database and relaxing it with the learned potential PET-OMat"}, "values": {"mean_charges_e": {"Y": 2.33, "Bi": 2.08, "B": 2.41, "O": -1.54}, "mean_basin_volumes_Å3": {"Y": 12.5, "Bi": 17.6, "B": 1.6, "O": 15.2}}, "ground_state": {"method": "r²SCAN", "program": "our DFT code", "energy_above_hull_meV_per_atom": 23, "magnetic_order": "none"}, "notes_on_the_results": {"notes": ["The remaining notes are on the crystal's structure and ground state.", "Without spin–orbit coupling, a wide gap in r²SCAN of an oxide of Bi is typically within about 10% of the measured edge of absorption."]}, "run_times": {"this_property": ["Our DFT code, r²SCAN single point with Bader charges (10 atoms, 320 k-points): 9 s on 4 vCPUs (AMD EPYC)."]}}